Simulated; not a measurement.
{"formula": "RbInAl2I8", "space_group": "P-3", "property": "relaxed structure and formation energy", "method": {"name": "r²SCAN+rVV10", "program": "our DFT code"}, "notes": ["A learned potential took the relaxation's first steps, and DFT finished it. No distortion of lower symmetry was looked for, except any that an order of spins or orbitals brings, so the crystal may be unstable against one.", "The values with spin–orbit coupling rest on a further run, with no atom moved. All the others leave it out. In our tests on six compounds, our DFT code and VASP differed by 0.01 eV per atom on average in the coupling's effect on the formation energy.", "The hull is built from a list of measured and predicted phases of these elements, in the same method. Most of those were relaxed by a learned potential and then loosely by DFT, which in a few left the potential's cell as it was.", "A label such as I1 counts that element's sites, in the structure's order.", "The formation energy is relative to bcc Rb, fcc In, fcc Al and solid I₂.", "Our list of phases has no other structure of this formula, so none was compared.", "The gap of a halide in r²SCAN+rVV10 is typically 25 to 35% too narrow, by our tests."], "values": {"formation_energy_eV_per_atom": -0.887, "energy_above_hull_meV_per_atom": 29, "cohesive_energy_eV_per_atom": 2.77, "band_gap_eV": 3.05, "gap_is_direct": false, "least_direct_gap_eV": 3.15, "density_g_per_cm3": 4.0, "volume_Å3_per_atom": 43.93, "magnetic_order": "none", "formation_energy_with_spin_orbit_eV_per_atom": -0.869, "band_gap_with_spin_orbit_eV": 2.96, "least_direct_gap_with_spin_orbit_eV": 3.06, "dimensions_of_bonding": 3, "is_polar": false, "nearest_neighbours_Å": {"Al–I": 2.54, "In–I": 3.41, "Rb–I": 4.24}, "neighbours": {"Rb": "12 I (6 at 4.24 and 6 at 4.25 Å) [RbI₁₂ cuboctahedron]", "In": "6 I at 3.41 Å [InI₆ octahedron, angles 82 to 98°]", "Al": "4 I (1 at 2.54 and 3 at 2.55 Å) [AlI₄ tetrahedron]", "I1": "1 Al at 2.54 Å and 3 Rb at 4.25 Å", "I2": "1 Al at 2.55 Å, 1 In at 3.41 Å (Al–I–In 122°) and 1 Rb at 4.24 Å"}, "lowest_mixture_of_other_formulas": [{"formula": "InAlI4", "space_group": "P2_1/m", "share_of_atoms": 0.5, "formation_energy_eV_per_atom": -0.696, "structure_is_from": "the Materials Project"}, {"formula": "RbAlI4", "space_group": "P2_1/c", "share_of_atoms": 0.5, "formation_energy_eV_per_atom": -1.135, "structure_is_by_analogy": true}], "energy_above_that_mixture_meV_per_atom": 29}, "structure": {"cell": {"a": 7.364, "c": 11.224}, "sites": [["Rb", "1a", 0, 0, 0], ["In", "1b", 0, 0, 0.5], ["Al", "2d", "1/3", "2/3", 0.2291], ["I", "2d", "1/3", "2/3", 0.003], ["I", "6g", -0.0035, 0.3471, 0.3008]], "relaxed_in": "r²SCAN+rVV10", "before_relaxation": {"source": "a calculated one from the Alexandria database", "space_group": "P-3", "cell": {"a": 7.623, "c": 11.691}, "sites": [["Rb", "1a", 0, 0, 0], ["In", "1b", 0, 0, 0.5], ["Al", "2d", "1/3", "2/3", 0.2284], ["I", "2d", "1/3", "2/3", 0.0097], ["I", "6g", 0.0109, 0.3482, 0.2975]]}}, "notes_on_the_results": {"notes": ["Through its 6 I, In shares corners with 6 Al. Through its 4 I, Al shares corners with 3 In. That count leaves out Rb.", "No moments survive from a start with parallel spins.", "The band gap is indirect, from A to a point near k = (0.58, −0.16, 0.44). The least direct gap lies at A. Here k is in the reciprocal axes of the conventional cell."], "on_the_method": {"known_error": "On compounds with a large volume per atom in our tests, it missed measured formation enthalpies by 0.06 eV per atom and volumes by 1.7% on average. Its competing phases and elements may have used any of our builds. Put on one zero, their energies agreed within 0.13 meV per atom in nine of ten, but about one magnetic run in fifty ended in another state."}}, "run_times": {"relaxation_and_ground_state": ["The learned potential PET-MAD, first guess at the structure, which DFT may not use (12 atoms): 9 s on 4 vCPUs (Intel Xeon).", "Our DFT code, r²SCAN+rVV10 single point, 2 runs (12 atoms, 18 k-points): 11 s and 18 s (spin-polarised) on 4 vCPUs (Intel Xeon).", "Our DFT code, r²SCAN+rVV10 relaxation, 2 runs (12 atoms): 8 s (81 k-points, 2 steps) and 19 s (18 k-points, 7 steps) on 16 vCPUs (Intel Xeon).", "Our DFT code, r²SCAN+rVV10 single point with band energies, 2 runs (12 atoms, 18 k-points): 11 s (bands at 23 k-points) and 15 s (bands at 50 k-points) on 16 vCPUs (Intel Xeon).", "Our DFT code, r²SCAN+rVV10+SOC single point with band energies (12 atoms, 18 k-points, bands at 11 k-points): 16 s on 16 vCPUs (Intel Xeon).", "Together these used 21 vCPU-minutes."]}}